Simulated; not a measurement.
{"formula": "C8H22N2O7", "space_group": "P2_1", "property": "relaxed structure and formation energy", "method": {"name": "r²SCAN+rVV10", "program": "dft", "known_error": "On molecular and organic crystals with hydrogen in our tests, none with a Hubbard U, it put 14 formation energies 0.1 eV per atom below their measured enthalpies, and made volumes 5% too small, on average. Its competing phases and elements may have used any of our builds. Put on one zero, their energies agreed within 0.13 meV per atom in nine of ten, but about one magnetic run in fifty ended in another state."}, "notes": ["The hull is built from a list of measured and predicted phases of these elements, in the same method. Most of those were relaxed by a learned potential and then loosely by DFT, which in a few left the potential's cell as it was.", "The formation energy leaves out zero-point energy, which matters with so much hydrogen, and in our tests those of compounds rich in N–H bonds lay 0.06 to 0.19 eV per atom below their measured enthalpies.", "The cohesive energy is relative to free atoms, and not to free molecules.", "An organic compound can lie far above the hull and still keep, since its bonds change only over high barriers.", "The groups are judged by their atoms' distances, and leave out bonds to metals.", "A label such as C1 counts that element's sites, in the structure's order.", "The formation energy is relative to graphite, H₂ molecules, O₂ molecules and N₂ molecules.", "Our list of phases has no other structure of this formula, so none was compared.", "In a crystal of molecules, the gap in r²SCAN+rVV10 was typically 35 to 45% narrower than by G₀W₀ in our tests."], "values": {"formation_energy_eV_per_atom": -0.582, "energy_above_hull_meV_per_atom": 88, "cohesive_energy_eV_per_atom": 4.24, "band_gap_eV": 5.25, "gap_is_direct": true, "least_direct_gap_eV": 5.25, "density_g_per_cm3": 1.4, "volume_Å3_per_atom": 7.86, "magnetic_order": "none", "covalent_groups_of_non_metals_per_formula_unit": {"C8H16N2O4": 1, "H2O": 3}, "dimensions_of_bonding": 0, "is_polar": true, "nearest_neighbours_Å": {"H–O": 0.97, "H–N": 1.01, "C–H": 1.09, "C–O": 1.24}, "neighbours": {"C1": "1 H at 1.10 Å and 3 C (1 at 1.52, 1 at 1.53 and 1 at 1.54 Å)", "C2": "1 O at 1.24 Å, 1 N at 1.32 Å (O–C–N 124°) and 1 C at 1.51 Å", "C3 and C4": "3 H at 1.09 Å and 1 C at 1.52 to 1.53 Å", "C5 and C7": "1 H at 1.09 to 1.10 Å, 1 N at 1.44 to 1.49 Å and 2 C at 1.51 to 1.54 Å", "C6": "2 H at 1.09 Å (109° apart), 1 O at 1.42 Å and 1 C at 1.53 Å (O–C–C 112°)", "C8": "2 O at 1.25 and 1.27 Å (125° apart) and 1 C at 1.53 Å", "H1, H3, H4, H5, H6, H7, H9, H12, H13, H15 and H17": "1 C at 1.09 to 1.10 Å", "H2": "1 N at 1.02 Å, facing 1 O at 2.30 Å (N–H···O 132°)", "H8 and H10": "1 N at 1.05 Å, facing 1 O at 1.68 to 1.69 Å (N–H···O 160 to 174°)", "H11, H14, H16, H18, H20, H21 and H22": "1 O at 0.97 to 0.99 Å, facing 1 O at 1.76 to 1.88 Å (O–H···O 158 to 178°)", "H19": "1 N at 1.01 Å, facing 1 O at 2.19 Å (N–H···O 138°)", "O1, O3 and O5": "2 H at 0.97 to 0.99 Å (103 to 107° apart)", "O2, O4 and O6": "1 C at 1.24 to 1.27 Å", "O7": "1 H at 0.98 Å and 1 C at 1.42 Å", "N1": "3 H (1 at 1.02 and 2 at 1.05 Å) and 1 C at 1.49 Å", "N2": "1 H at 1.01 Å and 2 C at 1.32 and 1.44 Å (C–N–C 123°)"}, "lowest_mixture_of_other_formulas": [{"formula": "H2O", "space_group": "R-3", "share_of_atoms": 0.385, "formation_energy_eV_per_atom": -1.067, "structure_is_from": "the Materials Project"}, {"formula": "NH3·H2O", "space_group": "Pbca", "share_of_atoms": 0.359, "formation_energy_eV_per_atom": -0.675}, {"formula": "C", "share_of_atoms": 0.192}, {"formula": "CH4", "space_group": "I-43m", "share_of_atoms": 0.064, "formation_energy_eV_per_atom": -0.258, "structure_is_from": "the Materials Project"}], "energy_above_that_mixture_meV_per_atom": 88}, "structure": {"cell": {"a": 4.695, "b": 15.624, "c": 8.568, "beta": 102.78}, "sites": [["C", "2a", 0.0168, 0, 0.1777], ["C", "2a", 0.0357, 0.3756, 0.0088], ["C", "2a", 0.067, 0.558, 0.9686], ["C", "2a", 0.0763, 0.5395, 0.6789], ["C", "2a", 0.1171, 0.4106, 0.86], ["C", "2a", 0.1897, 0.2563, 0.3118], ["C", "2a", 0.2023, 0.3535, 0.2962], ["C", "2a", 0.4472, 0.3916, 0.4248], ["H", "2a", -0.0056, 0.3796, 0.313], ["H", "2a", 0.0293, 0.2884, 0.7634], ["H", "2a", 0.0107, 0.123, 0.0622], ["H", "2a", -0.0025, 0.2325, 0.2263], ["H", "2a", 0.0453, 0.0986, 0.3543], ["H", "2a", 0.026, 0.037, 0.9317], ["H", "2a", 0.0306, 0.4979, 0.5744], ["H", "2a", 0.1392, 0.3574, 0.6418], ["H", "2a", 0.1665, 0.2406, 0.4326], ["H", "2a", 0.2124, 0.8617, 0.3293], ["H", "2a", 0.1284, 0.1247, 0.6526], ["H", "2a", 0.2546, 0.9914, 0.2074], ["H", "2a", 0.3045, 0.5607, 0.0107], ["H", "2a", 0.296, 0.6883, 0.5168], ["H", "2a", 0.3091, 0.5552, 0.7077], ["H", "2a", 0.3715, 0.652, 0.3641], ["H", "2a", 0.3544, 0.4137, 0.8771], ["H", "2a", 0.3389, 0.0449, 0.6773], ["H", "2a", 0.452, 0.3939, 0.1339], ["H", "2a", 0.3887, 0.1731, 0.8821], ["H", "2a", 0.4366, 0.2121, 0.1729], ["H", "2a", 0.4596, 0.7587, 0.0474], ["O", "2a", 0.2101, 0.6775, 0.4041], ["O", "2a", 0.2179, 0.8513, -0.0053], ["O", "2a", 0.3276, 0.1057, 0.7031], ["O", "2a", 0.3612, 0.9359, 0.6168], ["O", "2a", 0.3763, 0.2208, 0.9543], ["O", "2a", 0.4411, 0.3729, 0.5679], ["O", "2a", 0.4477, 0.2157, 0.2883], ["N", "2a", 0.008, 0.3506, 0.7252], ["N", "2a", 0.2454, 0.3781, 0.1406]], "relaxed_in": "r²SCAN+rVV10", "before_relaxation": {"source": "a measured one from the Crystallography Open Database", "space_group": "P2_1", "cell": {"a": 4.769, "b": 16.132, "c": 8.679, "beta": 103.64}, "sites": [["C", "2a", 0.0209, 0, 0.1796], ["C", "2a", 0.0346, 0.3782, 0.0053], ["C", "2a", 0.0489, 0.5562, 0.967], ["C", "2a", 0.0784, 0.5404, 0.6829], ["C", "2a", 0.1155, 0.4135, 0.8592], ["C", "2a", 0.1918, 0.2603, 0.3065], ["C", "2a", 0.1996, 0.3549, 0.2918], ["C", "2a", 0.4431, 0.3922, 0.4217], ["H", "2a", 0.0112, 0.378, 0.3038], ["H", "2a", 0.02, 0.3079, 0.7525], ["H", "2a", 0.0295, 0.1117, 0.0618], ["H", "2a", 0.0299, 0.2382, 0.2236], ["H", "2a", 0.0333, 0.0911, 0.3497], ["H", "2a", 0.0378, 0.033, 0.9507], ["H", "2a", 0.0483, 0.5018, 0.5934], ["H", "2a", 0.121, 0.3575, 0.6556], ["H", "2a", 0.1565, 0.2455, 0.411], ["H", "2a", 0.169, 0.8643, 0.316], ["H", "2a", 0.179, 0.1198, 0.662], ["H", "2a", 0.235, 0.993, 0.2123], ["H", "2a", 0.2586, 0.5597, 0.0072], ["H", "2a", 0.271, 0.6903, 0.515], ["H", "2a", 0.2837, 0.5543, 0.717], ["H", "2a", 0.32, 0.6569, 0.371], ["H", "2a", 0.3302, 0.4184, 0.8798], ["H", "2a", 0.344, 0.053, 0.675], ["H", "2a", 0.402, 0.393, 0.1345], ["H", "2a", 0.409, 0.1865, 0.894], ["H", "2a", 0.446, 0.2216, 0.195], ["H", "2a", 0.487, 0.7518, 0.052], ["O", "2a", 0.1987, 0.6814, 0.3995], ["O", "2a", 0.2155, 0.854, 0.0013], ["O", "2a", 0.3396, 0.1048, 0.704], ["O", "2a", 0.3691, 0.9356, 0.6183], ["O", "2a", 0.3863, 0.2242, 0.9507], ["O", "2a", 0.437, 0.3738, 0.5632], ["O", "2a", 0.4538, 0.2228, 0.2907], ["N", "2a", 0.0099, 0.3552, 0.7237], ["N", "2a", 0.2434, 0.3795, 0.1378]]}}, "measured": ["Measured at 105 K: a = 4.769 Å, b = 16.132 Å, c = 8.679 Å and β = 103.64° (Johansen et al., Acta Crystallographica C, 2005; COD 2014935). The relaxed volume is 5.5% smaller. In the measured cell, the relaxed fractional coordinates put every atom but H within 0.11 Å of its measured place, and every H within 0.30 Å. A measured place of H is often rough, above all where it was found with X-rays, which hardly see H and put it too near the atom that it is bonded to."], "notes_on_the_results": {"notes": ["DFT reaches this structure both by itself and after a learned potential has taken the relaxation's first steps. No distortion of lower symmetry was looked for, except any that an order of spins or orbitals brings, so the crystal may be unstable against one.", "Its volume ends 6% smaller than in the measured structure from which it began. The calculation leaves out thermal and zero-point expansion.", "The strongest bonds, judged by their lengths, form separate C₈H₁₆O₄N₂ and H₂O groups, and the shortest contact between those is H–O at 1.68 Å. That joins two of one kind of part, and not parts of different kinds. Between atoms other than H it is O–N at 2.70 Å.", "No moments survive from a start with parallel spins.", "The band gap is direct, at the zone-boundary point k = (0.5, 0, −0.5). The valence bands are as high at the zone-boundary point k = (0.5, 0, 0), to within 0.01 eV. Here k is in the reciprocal axes of the conventional cell."]}, "run_times": {"relaxation_and_ground_state": ["The learned potential PET-MAD, first guess at the structure, which DFT may not use (78 atoms): 99 s on 4 vCPUs (AMD EPYC).", "r²SCAN+rVV10 single point, 2 runs (78 atoms, 16 k-points, spin-polarised): 18 to 19 s each on 16 vCPUs (AMD EPYC).", "r²SCAN+rVV10 relaxation, 3 runs (78 atoms): from 20 s (10 k-points, 10 steps) to 39 s (16 k-points, 13 steps) on 16 vCPUs (AMD EPYC), summing to 92 s.", "r²SCAN+rVV10 single point with band energies, 3 runs (78 atoms, 16 k-points): from 17 s (bands at 15 k-points) to 34 s (bands at 55 k-points) on 16 vCPUs (AMD EPYC), summing to 73 s.", "Together these used 60 vCPU-minutes."]}}